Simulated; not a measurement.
{"formula": "MgSc2Se4", "space_group": "Fd-3m", "property": "effective masses", "method": {"name": "r²SCAN without spin–orbit coupling or phonons, as the bare bands' conductivity masses, averaged over each edge's carriers at 300 K", "program": "The DFT code and BoltzTraP2 26.3.1", "known_error": "In our tests against HSE06 with spin–orbit coupling, r²SCAN's mean masses were 8% off for the electrons of 12 semiconductors and 13% off for the holes of nine, which were mostly too light."}, "notes": ["The distance to the next band is the least at one k-point, among the states within 0.1 eV of the edge.", "Spin–orbit coupling splits a degenerate valence top, and in our tests on nine cubic crystals made the holes' density-of-states mass 1.8 times lighter.", "The remaining notes are on the crystal's structure and ground state.", "The gap in r²SCAN is typically 20 to 30% too narrow, by our tests."], "caution": "The crystal's structure or ground state is in some doubt; see the notes after the results.", "structure": {"origin_choice": 2, "cell": {"a": 11.176}, "sites": [["Mg", "8a", 0.125, 0.125, 0.125], ["Sc", "16d", 0.5, 0.5, 0.5], ["Se", "32e", 0.2575, 0.2575, 0.2575]], "relaxed_in": "r²SCAN", "starting_structure": "a calculated one from the Materials Project"}, "values": {"electron_mass_mₑ": 0.58, "electron_density_of_states_mass_mₑ": 0.54, "effective_density_of_conduction_states_at_300_K_per_cm3": 9.9e+18, "conduction_bottom_at": "Γ", "distance_to_the_next_conduction_band_eV": 0.19, "hole_mass_mₑ": 0.85, "hole_density_of_states_mass_mₑ": 2.0, "effective_density_of_valence_states_at_300_K_per_cm3": 7e+19, "valence_top_at": "Γ", "distance_to_the_next_valence_band_eV": 0.0}, "ground_state": {"method": "r²SCAN", "program": "dft", "energy_above_hull_meV_per_atom": 0, "magnetic_order": "none"}, "notes_on_the_results": {"notes": ["Three bands meet at the valence top.", "The remaining notes are on the crystal's structure and ground state.", "Learned potentials relaxed some other structures of this formula and put them higher, and DFT didn't calculate them, so one may still be lower."]}, "run_times": {"this_property": ["r²SCAN single point with band energies, 2 runs (14 atoms, 3×3×3 k-mesh): 14 s (bands at 37 k-points) and 15 s (bands at 16 k-points) on 4 vCPUs.", "r²SCAN single point with band energies, 4 runs (14 atoms, 3×3×3 k-mesh): from 6 s (bands at 61 k-points) to 31 s (bands at 320 k-points) on 16 vCPUs (AMD EPYC), summing to 73 s.", "BoltzTraP2, band interpolation and Boltzmann transport (14 atoms, 6 bands, 176 irreducible k-points): 7 s on 4 vCPUs (AMD EPYC).", "Together these used 22 vCPU-minutes."]}}